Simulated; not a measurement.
{"formula": "HfZr3Zn4", "space_group": "P4/mmm", "property": "plasma frequency and Fermi velocity", "method": {"name": "r²SCAN", "program": "The DFT code and BoltzTraP2 26.3.1", "known_error": "In our tests on 28 metals, its plasma frequencies missed the measured ones by 13% in the median and were mostly too high, most of all in the magnets Fe and FeSn, at 1.7 and 2.6 times the measured."}, "notes": ["BoltzTraP2 interpolated the bands from 2310 irreducible k-points. The sums over the Fermi surface are at 300 K, without spin–orbit coupling. The plasma frequency is Drude's, unscreened. All electrons are taken to have one mean free path λ, which isn't calculated. Correlations that make electrons heavier are left out."], "values": {"plasma_frequency_eV": 1.9, "rms_fermi_velocity_1e5_m_per_s": 3.91, "resistivity_times_mean_free_path_1e-16_ohm_m2": 55.7, "lowest_plasma_frequency_eV": 1.71, "highest_plasma_frequency_eV": 1.99, "resistivity_times_mean_free_path_along_best_axis_1e-16_ohm_m2": 52.2, "resistivity_times_mean_free_path_along_worst_axis_1e-16_ohm_m2": 64.3}, "structure": {"cell": {"a": 3.309, "c": 13.267}, "sites": [["Hf", "1a", 0, 0, 0], ["Zr", "1b", 0, 0, 0.5], ["Zr", "2g", 0, 0, 0.2483], ["Zn", "2h", 0.5, 0.5, 0.1207], ["Zn", "2h", 0.5, 0.5, 0.3743]], "relaxed_in": "r²SCAN", "starting_structure": "a calculated one from the Alexandria database"}, "ground_state": {"method": "r²SCAN", "program": "dft", "energy_above_hull_meV_per_atom": 8, "magnetic_order": "none"}, "notes_on_the_results": {"notes": ["The plasma frequency is 1.99 eV in the ab plane and 1.71 along c, with a root mean square of 1.90. On their own k-mesh, these sums have 0.16 states per eV and atom at the Fermi level.", "The resistivity times λ is 52.2 × 10⁻¹⁶ Ω m² in the ab plane and 64.3 along c, with a harmonic mean of 55.7."]}, "run_times": {"this_property": ["r²SCAN single point with band energies, 2 runs (8 atoms, 288 k-points): 15 s (bands at 63 k-points) and 23 s (bands at 156 k-points) on 4 vCPUs (AMD EPYC).", "r²SCAN single point with band energies, 7 runs (8 atoms, 288 k-points): from 11 s (bands at 360 k-points) to 31 s (bands at 2,310 k-points) on 16 vCPUs (AMD EPYC), summing to 1.9 min.", "BoltzTraP2, band interpolation and Boltzmann transport, 5 runs (8 atoms, 8 bands): from 3 s (63 irreducible k-points) to 59 s (2,310 irreducible k-points) on 4 vCPUs (AMD EPYC), summing to 84 s.", "Together these used 39 vCPU-minutes."]}}